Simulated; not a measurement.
{"material": "amorphous SiO₂/largely crystalline HfO₂ with an oxide layer of 50% Dy and 50% Hg", "family": "dipole layers between amorphous silica and largely crystalline hafnia", "design": {"dopant": "Hg", "codopant": "Dy", "share": 50}, "added_cations_1e14_per_cm2": {"Dy": 3.63, "Hg": 3.63}, "method": "Learned potentials made this structure. NEP89 quenched the two films, and PET-MAD relaxed them, and then, with every mass set to 25 u, melted the middle of the stack at 5000 K, held it at 3200 K for 4.5 ps, cooled it to 1400 K in 9 ps and then to 100 K, and relaxed it. r²SCAN in our DFT code at 500 eV (PAW, Γ point, dipole correction) then relaxed it for up to 12 steps, towards 0.12 eV/Å. Atoms tagged 0 stayed where the potentials put them, and those tagged 2 moved as one body. The undoped stacks' and crystalline oxides' values were calculated beforehand in our DFT code, with the same PAW files. A threshold shift is the vacuum step of a blank, which is the same stack with a layer of HfO₂, less this stack's. The learned potential is poor for open 4f shells, so it melted Y in place of Dy, and only the DFT relaxation tells the two apart. There Dy is trivalent, with its 4f electrons held in the core, so their levels are left out of the gap.", "check_against_measurements": "This method missed its check: for six elements, differences between mean shifts were 0.32 V off, where 0.25 was allowed and predicting no change gives 0.44. That supports a large change's direction, and not its size. The other quantities are unchecked. Measured with Dy alone, in other stacks: about −0.25 V from a 1 nm cap, of which an unknown share reached the interface (Van Elshocht et al., Journal of Vacuum Science and Technology B 27, 209, 2009). No measured shift was compared for Hg.", "limits": "There is no silicon channel, gate metal or fixed charge, and the layer was put at the interface by hand. The potentials have no explicit long-range electrostatics. PET-MAD's energies favour large dipoles more than r²SCAN's do, so it probably exaggerates differences between layers. The slab's free faces can set its gap. The melt's height is fixed by an assumed volume for each oxide, which the added thickness mostly repeats.", "note": "This is one small glass. Its step scatters from glass to glass by 0.6 to 1.2 V, depending on the layer, so only the mean of many is a prediction. A state's shares are as our DFT code divides it among the atoms, and another division would give other shares.", "caution": "Some of these results are doubtful; see the notes after them.", "zero_of_the_shifts": "The blank only adds HfO₂ to HfO₂, which should shift nothing, yet its vacuum step lies 0.26 ± 0.05 V from that of the stack with no layer, for an unknown cause. So the zero of these shifts is unsure by about that much, and those from the blank were mostly more negative than the measured ones.", "r2SCAN": {"vacuum_step_hafnia_less_silica_eV": -0.415, "slab_gap_eV": 0.646, "highest_filled_state_shares": {"Si": 0.0, "O": 0.81, "Hf": 0.05, "Hg": 0.14, "Dy": 0.0}, "lowest_empty_state_shares": {"Si": 0.01, "O": 0.48, "Hf": 0.0, "Hg": 0.49, "Dy": 0.01}, "threshold_shift_V": -1.113, "largest_force_left_eV_per_angstrom": 0.492, "dopants": {"Dy": {"effective_coordination_number": 5.49, "oxygen_bond_angstrom": 2.258, "share_of_its_oxygens_on_Si": 0.29, "share_of_its_oxygens_on_Hf": 0.65}, "Hg": {"effective_coordination_number": 3.03, "oxygen_bond_angstrom": 2.127, "share_of_its_oxygens_on_Si": 0.27, "share_of_its_oxygens_on_Hf": 0.55}}, "Si_O_Si_bridges": 43, "oxygens_on_one_Si": 10, "O_O_bonds": 0}, "structure_from_the_learned_potentials": {"cell_angstrom": [10.5, 10.5, 29.0], "elements": "Si O O O O O O O O O Si O Si O O Si Si Si O O O O Si O O O O O Si O O Si O O O Si Si O O O O O O O O Si O Si O O Si Si Si O Si Si Si Si O O Si O O Si O O O Si O O Si O O O Hf Hf Hf O O Hf Hf O O O O Hf O O O Hf O O Hf O O O Hf O O Hf Hf Hf O Hf O O O O Hf O Hf O O O Hf Hf O O O O Hf O Hf O Hf O O O O Hf O O O O O O O Hf O O O O Hf Hf Hg O O O O Dy O Hg Hg O Dy Dy O O O O Hg Dy", "tags": "101111111000101100001001001001001111110001001000101111111000110011000111211211111111222211121212121221211221222221112122212122121222112111211222111111111111111111", "positions_angstrom": [[6.532, 4.574, 11.798], [1.604, 3.578, 8.516], [9.117, 1.56, 9.531], [0.607, 2.769, 10.76], [7.615, 5.766, 11.975], [8.045, 9.727, 9.739], [0.401, 3.313, 14.703], [5.887, 4.754, 10.282], [5.472, 9.628, 10.504], [5.848, 6.997, 8.879], [1.526, 3.075, 6.983], [8.261, 9.441, 5.252], [6.571, 1.923, 12.441], [1.726, 1.472, 6.918], [9.806, 0.936, 12.056], [10.327, 1.345, 10.597], [8.939, 3.014, 5.898], [4.393, 4.19, 6.925], [9.164, 0.213, 7.375], [5.529, 4.785, 5.867], [3.522, 0.995, 10.202], [5.599, 0.946, 6.081], [9.341, 0.075, 5.758], [0.643, 7.933, 9.687], [7.541, 5.536, 7.437], [2.897, 3.779, 6.32], [5.503, 4.616, 13.022], [0.413, 10.182, 5.496], [8.28, 0.438, 8.696], [1.907, 7.426, 11.948], [4.138, 5.215, 8.158], [7.196, 8.347, 5.884], [1.052, 5.371, 10.395], [7.521, 8.335, 11.746], [0.766, 0.133, 9.995], [8.196, 5.957, 16.08], [1.427, 9.302, 9.348], [9.818, 5.648, 15.994], [1.435, 9.415, 7.736], [3.192, 10.084, 5.848], [8.231, 4.339, 5.195], [6.362, 2.038, 14.03], [5.116, 2.912, 7.621], [6.744, 0.899, 8.411], [8.361, 6.804, 9.644], [7.1, 5.345, 5.877], [7.702, 2.66, 6.922], [7.386, 6.855, 8.38], [2.945, 9.076, 9.864], [7.171, 6.848, 5.197], [1.578, 3.871, 10.08], [4.894, 5.798, 9.519], [3.626, 2.182, 11.319], [7.419, 3.188, 11.858], [4.177, 10.101, 9.672], [8.316, 6.992, 11.257], [7.013, 9.697, 11.009], [1.708, 10.411, 6.479], [7.702, 8.119, 7.414], [9.097, 1.572, 5.107], [3.33, 6.572, 12.196], [2.61, 5.232, 12.841], [4.488, 10.1, 8.077], [6.295, 1.896, 7.219], [9.864, 6.995, 11.733], [2.797, 2.117, 12.727], [5.653, 8.899, 5.902], [4.717, 10.113, 6.468], [10.487, 3.394, 6.409], [3.088, 3.548, 10.598], [0.767, 6.888, 10.919], [3.87, 6.337, 10.642], [4.708, 5.927, 23.893], [8.987, 2.134, 19.828], [5.378, 2.416, 18.52], [6.146, 9.43, 22.366], [2.13, 3.648, 13.861], [6.638, 0.6, 18.185], [7.72, 4.371, 15.832], [5.285, 5.737, 18.553], [10.204, 5.865, 18.175], [5.173, 2.136, 11.656], [0.937, 9.654, 20.318], [6.273, 5.984, 20.296], [2.266, 5.929, 23.842], [0.896, 2.429, 22.361], [9.958, 9.428, 23.893], [5.032, 0.68, 22.075], [7.261, 6.76, 15.075], [7.905, 0.502, 19.819], [9.407, 3.987, 18.097], [10.281, 7.679, 22.078], [5.1, 9.605, 18.557], [5.033, 7.678, 22.08], [8.892, 5.922, 19.853], [10.282, 4.18, 22.077], [2.744, 5.85, 16.7], [2.266, 2.429, 23.834], [2.835, 7.417, 15.473], [8.812, 4.177, 23.47], [6.149, 2.428, 22.371], [8.082, 3.912, 19.763], [9.958, 5.928, 23.893], [7.641, 7.587, 19.669], [5.331, 2.374, 16.544], [5.032, 4.177, 22.079], [2.308, 0.676, 21.879], [1.422, 4.567, 17.744], [0.897, 5.929, 22.367], [2.266, 9.432, 23.84], [3.56, 4.176, 23.467], [7.517, 2.431, 23.849], [7.56, 4.174, 21.886], [6.631, 4.151, 18.362], [2.206, 4.224, 19.6], [9.492, 3.34, 16.156], [7.56, 0.684, 21.886], [6.492, 2.386, 20.264], [7.559, 7.678, 21.885], [4.707, 9.428, 23.89], [3.56, 0.677, 23.465], [6.859, 9.407, 14.711], [6.146, 5.927, 22.369], [8.659, 1.639, 16.074], [3.561, 7.677, 23.468], [7.517, 9.432, 23.84], [6.301, 9.465, 20.284], [2.31, 4.18, 21.881], [4.711, 9.57, 16.549], [8.811, 7.678, 23.469], [9.96, 2.427, 23.89], [10.281, 0.678, 22.075], [1.44, 2.469, 20.119], [4.121, 3.898, 19.076], [4.707, 2.426, 23.893], [8.73, 9.228, 19.418], [4.365, 7.354, 13.106], [2.104, 0.58, 19.523], [7.517, 5.93, 23.842], [1.461, 0.541, 17.737], [1.094, 7.229, 17.42], [2.309, 7.678, 21.884], [0.897, 9.429, 22.365], [8.812, 0.678, 23.47], [0.784, 7.843, 14.456], [1.819, 10.108, 14.752], [5.965, 7.72, 18.404], [0.956, 5.716, 20.139], [3.34, 6.195, 18.638], [6.709, 0.753, 15.815], [4.9, 5.847, 16.508], [8.785, 8.65, 14.398], [1.669, 7.773, 19.59], [3.202, 9.223, 18.85], [2.381, 9.417, 16.669], [5.282, 7.836, 15.011], [4.12, 0.989, 19.137], [7.139, 0.468, 11.984], [8.262, 6.65, 17.587], [3.177, 4.214, 15.403], [0.601, 0.374, 13.44], [5.569, 4.025, 15.105]]}, "structure_after_r2SCAN": {"cell_angstrom": [10.5, 10.5, 29.0], "elements": "Si O O O O O O O O O Si O Si O O Si Si Si O O O O Si O O O O O Si O O Si O O O Si Si O O O O O O O O Si O Si O O Si Si Si O Si Si Si Si O O Si O O Si O O O Si O O Si O O O Hf Hf Hf O O Hf Hf O O O O Hf O O O Hf O O Hf O O O Hf O O Hf Hf Hf O Hf O O O O Hf O Hf O O O Hf Hf O O O O Hf O Hf O Hf O O O O Hf O O O O O O O Hf O O O O Hf Hf Hg O O O O Dy O Hg Hg O Dy Dy O O O O Hg Dy", "tags": "101111111000101100001001001001001111110001001000101111111000110011000111211211111111222211121212121221211221222221112122212122121222112111211222111111111111111111", "positions_angstrom": [[6.625, 4.465, 11.729], [1.604, 3.578, 8.516], [9.14, 1.456, 9.624], [0.672, 2.609, 10.755], [7.751, 5.624, 11.915], [8.033, 9.622, 9.615], [0.761, 2.943, 14.558], [5.931, 4.728, 10.253], [5.46, 9.502, 10.478], [5.848, 6.997, 8.879], [1.526, 3.075, 6.983], [8.261, 9.441, 5.252], [6.68, 1.789, 12.274], [1.726, 1.472, 6.918], [9.908, 0.86, 12.162], [10.374, 1.201, 10.652], [8.939, 3.014, 5.898], [4.393, 4.19, 6.925], [9.164, 0.213, 7.375], [5.529, 4.785, 5.867], [3.519, 0.884, 10.14], [5.599, 0.946, 6.081], [9.341, 0.075, 5.758], [0.701, 7.772, 9.639], [7.541, 5.536, 7.437], [2.897, 3.779, 6.32], [5.676, 4.488, 13.019], [0.413, 10.182, 5.496], [8.28, 0.438, 8.696], [1.949, 7.337, 11.944], [4.138, 5.215, 8.158], [7.196, 8.347, 5.884], [1.029, 5.237, 10.491], [7.523, 8.197, 11.622], [0.746, -0.062, 10.083], [8.687, 5.738, 15.806], [1.439, 9.179, 9.326], [10.293, 5.462, 15.392], [1.435, 9.415, 7.736], [3.192, 10.084, 5.848], [8.231, 4.339, 5.195], [6.548, 1.808, 13.872], [5.116, 2.912, 7.621], [6.744, 0.899, 8.411], [8.434, 6.716, 9.583], [7.1, 5.345, 5.877], [7.702, 2.66, 6.922], [7.386, 6.855, 8.38], [2.959, 8.947, 9.83], [7.171, 6.848, 5.197], [1.595, 3.76, 10.098], [4.915, 5.767, 9.502], [3.709, 2.031, 11.255], [7.513, 3.077, 11.723], [4.172, 9.987, 9.644], [8.371, 6.876, 11.178], [7.017, 9.567, 10.883], [1.708, 10.411, 6.479], [7.702, 8.119, 7.414], [9.097, 1.572, 5.107], [3.374, 6.491, 12.174], [2.693, 5.167, 12.885], [4.488, 10.1, 8.077], [6.295, 1.896, 7.219], [9.9, 7.014, 11.74], [2.985, 1.83, 12.698], [5.653, 8.899, 5.902], [4.717, 10.113, 6.468], [10.487, 3.394, 6.409], [3.098, 3.43, 10.647], [0.822, 6.793, 10.922], [3.854, 6.233, 10.615], [5.246, 5.504, 23.699], [9.478, 1.753, 19.522], [5.844, 1.983, 18.378], [6.685, 9.007, 22.172], [2.446, 3.433, 13.76], [7.111, 0.185, 17.95], [8.146, 4.184, 15.534], [5.811, 5.32, 18.374], [10.741, 5.409, 18.112], [5.282, 2.042, 11.496], [1.461, 9.25, 20.092], [6.807, 5.549, 20.084], [2.804, 5.506, 23.647], [1.434, 2.006, 22.167], [10.497, 9.005, 23.698], [5.57, 0.256, 21.881], [7.77, 6.666, 14.883], [8.41, 0.106, 19.618], [9.842, 3.653, 17.741], [10.819, 7.256, 21.884], [5.62, 9.175, 18.36], [5.571, 7.255, 21.885], [9.37, 5.492, 19.65], [10.82, 3.756, 21.883], [3.236, 5.475, 16.609], [2.804, 2.006, 23.64], [3.362, 7.081, 15.457], [9.351, 3.754, 23.276], [6.688, 2.005, 22.177], [8.533, 3.501, 19.572], [10.497, 5.505, 23.698], [8.153, 7.214, 19.512], [5.663, 1.986, 16.402], [5.57, 3.754, 21.884], [2.846, 0.253, 21.685], [1.92, 4.18, 17.629], [1.436, 5.506, 22.172], [2.804, 9.009, 23.645], [4.098, 3.753, 23.273], [8.055, 2.008, 23.654], [8.098, 3.751, 21.692], [7.12, 3.719, 18.127], [2.742, 3.787, 19.474], [9.777, 2.957, 15.855], [8.098, 0.261, 21.692], [7.013, 1.97, 20.057], [8.097, 7.255, 21.691], [5.245, 9.005, 23.696], [4.098, 0.254, 23.27], [6.909, 9.183, 14.309], [6.685, 5.504, 22.174], [8.945, 1.272, 15.756], [4.099, 7.254, 23.274], [8.055, 9.009, 23.645], [6.818, 9.039, 20.065], [2.848, 3.757, 21.686], [5.138, 9.249, 16.317], [9.35, 7.255, 23.274], [10.499, 2.004, 23.696], [10.819, 0.255, 21.88], [1.941, 2.048, 19.924], [4.626, 3.482, 18.892], [5.246, 2.003, 23.699], [9.237, 8.836, 19.202], [4.48, 7.247, 13.004], [2.628, 0.19, 19.351], [8.055, 5.506, 23.647], [2.05, 0.207, 17.518], [1.52, 6.789, 17.207], [2.848, 7.255, 21.69], [1.435, 9.006, 22.171], [9.351, 0.255, 23.275], [0.814, 7.194, 14.827], [1.475, 9.134, 14.656], [6.511, 7.301, 18.183], [1.427, 5.296, 19.936], [3.866, 5.797, 18.524], [6.954, 0.412, 15.604], [5.387, 5.487, 16.329], [8.777, 8.469, 13.899], [2.226, 7.35, 19.47], [3.703, 8.767, 18.565], [2.854, 9.023, 16.532], [5.544, 7.436, 14.864], [4.654, 0.518, 19.024], [7.249, 0.348, 11.809], [8.9, 6.298, 17.325], [3.562, 3.877, 15.278], [0.494, -0.19, 13.406], [5.89, 3.692, 15.048]]}, "notes_on_the_results": {"known_limit": "Where our DFT code holds a lanthanide's 4f shell in the core, it uses pslibrary's PAW files with an added f projector. That projector was set by agreement with VASP, so a repeat in VASP isn't wholly independent. "}, "run_times": ["melt and quench of 2 cells with the learned potential PET-MAD, 64 runs (162 atoms): 2,277 to 5,205 s each on 4 vCPUs (AMD EPYC, Intel Xeon).", "r²SCAN relaxation in our DFT code, 122 runs (162 atoms): 187 to 1,549 s each on 16 vCPUs (AMD EPYC, Intel Xeon).", "HSE06 single point in our DFT code, 3 runs (162 atoms): 560 to 1,473 s each on 16 vCPUs (AMD EPYC, Intel Xeon)."]}